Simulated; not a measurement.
{"material": "amorphous Si₆₇Al₂₄Ba₉ oxynitride with 48% N", "family": "silicate glasses and oxynitrides", "design": {"base": "Si", "second": "Al", "second_percent": 24, "third": "Ba", "third_percent": 9, "fourth": null, "fourth_percent": 0, "nitrogen": 48}, "nominal_atomic_percent": {"Al": 9.82, "Ba": 3.68, "N": 28.36, "O": 30.72, "Si": 27.42}, "method": "The learned potential PET-MAD-S 1.6 cooled 6 melts of about 101 atoms (starting temperature 3700 to 4300 K) at 81 to 94 K/ps, with its pressure corrected to DFT's, to 45% of their starting temperature, and then to 300 K in a few ps. r²SCAN+rVV10 then relaxed each glass's atoms and volume at 0 K. Springs kept the hot anions from pairing. So fast a quench leaves more disorder than a real glass has, and the composition may really crystallise or unmix. VASP then calculated the cells in r²SCAN+rVV10 at one k-point, without spin. A cell counts as relaxed if no force is over 0.15 eV/Å. A learned potential proposes how the ions follow a strain or a field, and directions in which it slides are pinned. That can leave one cell's modulus a fifth too high. The moduli are Voigt's averages, an upper bound. Neighbours are counted within 1.32 times the cation's usual distance to its three nearest anions, and their means are over the cations. The mean bond length averages each kind of bond's median. The formation energy is from the elements' crystals and molecules, whose runs had their own cutoff and k-meshes, with no correction. The electrons' responses are plain r²SCAN's. The spectrum is of independent electrons on a finer mesh, with the empty bands raised by HSE06's shift. Tauc's line is fitted where α is 30,000 to 200,000 per cm, and no gap is given where it ends well below the cells' lowest transitions. The index is at 633 nm, from ε∞ in a finite field, with that spectrum's dispersion.", "check_against_measurements": {"summary": "Against measurements on dense films and bulk glasses of oxides and oxynitrides, this method's mean error, and its root-mean-square error in a change, were: density 1% low and 5% (45 cases); Young's modulus 18% low and 21% (29 cases); index 1% high and 3% (34 cases); dielectric constant κ 3% low and 37% (76 cases); Tauc gap 13% low and 23% (31 cases, and 1 with no value). Over amorphous materials of all sorts, they were 1% high and 2% for 50 bond lengths, and 1% high and 13% for 53 coordination numbers. No formation energy or thermal conductivity was compared.", "properties": {"density": {"bar": "met", "least_change_taken_as_resolved": "12%"}, "Young's modulus": {"bar": "missed, with an error in a change of 21% (23% among films), against a bar of 11% and 64% for predicting no change", "least_change_taken_as_resolved": "26%"}, "refractive index": {"bar": "missed, with an error in a change of 4.1% among films, against a bar of 3.5% and 19% for predicting no change", "least_change_taken_as_resolved": "7%"}, "dielectric constant κ": {"bar": "missed, with an error in a change of 37% (45% among films), against a bar of 15% and 90% for predicting no change", "least_change_taken_as_resolved": "45%"}, "Tauc gap": {"bar": "missed, with an error in a change of 23%, against a bar of 9% and 39% for predicting no change", "least_change_taken_as_resolved": "26%"}, "mean bond length": {"bar": "missed, with an error in a change of 2.7% among films, against a bar of 2% and 22% for predicting no change", "least_change_taken_as_resolved": "4%"}, "mean coordination number": {"bar": "missed, with an error in a change of 13% (15% among films), against a bar of 10% and 69% for predicting no change", "least_change_taken_as_resolved": "17%"}}}, "density_g_per_cm3": {"mean": 3.183, "standard_error": 0.027, "cells": 5}, "youngs_modulus_gpa": {"mean": 137.323, "standard_error": 6.029, "cells": 5}, "refractive_index": {"mean": 1.792, "standard_error": 0.006, "cells": 3}, "static_dielectric_constant": {"mean": 8.254, "standard_error": 0.242, "cells": 3}, "tauc_gap_ev": {"mean": 5.031, "standard_error": 0.061, "cells": 3}, "mean_coordination": {"mean": 4.433, "standard_error": 0.038, "cells": 5}, "mean_bond_length_angstrom": {"mean": 1.942, "standard_error": 0.009, "cells": 5}, "formation_energy_ev_per_atom": {"mean": -2.101, "standard_error": 0.016, "cells": 5}, "reuss_lower_bound_on_youngs_modulus_gpa": 115.874, "neighbours": {"Al": {"N": {"number": 2.36, "median_distance_angstrom": 1.877}, "O": {"number": 1.78, "median_distance_angstrom": 1.809}}, "Ba": {"N": {"number": 3.474, "median_distance_angstrom": 3.063}, "O": {"number": 4.789, "median_distance_angstrom": 2.911}}, "N": {"Al": {"number": 0.819, "median_distance_angstrom": 1.877}, "Ba": {"number": 0.458, "median_distance_angstrom": 3.063}, "Si": {"number": 2.174, "median_distance_angstrom": 1.717}}, "O": {"Al": {"number": 0.571, "median_distance_angstrom": 1.809}, "Ba": {"number": 0.583, "median_distance_angstrom": 2.911}, "Si": {"number": 1.571, "median_distance_angstrom": 1.645}}, "Si": {"N": {"number": 2.252, "median_distance_angstrom": 1.717}, "O": {"number": 1.763, "median_distance_angstrom": 1.645}}}, "spectrum": {"note": "Near and below the gap it includes the defect states that so fast a quench leaves.", "photon_energy_ev": [4.0, 4.5, 5.0, 5.5, 6.0, 6.5, 7.0, 7.5, 8.0], "epsilon_2": [0.001, 0.042, 0.057, 0.151, 0.334, 0.689, 1.076, 1.558, 2.019]}, "notes_on_the_results": {"remarks": ["Cell 2 gave no relaxation. The relaxation stalled.", "HSE06's highest filled and lowest empty levels at Γ, which may be a defect's, lie 4.20, 4.07, 4.36 eV apart in the cells. It puts the six levels on each side of the gap 0.92 eV further apart, on average, than r²SCAN does.", "Tauc's line is fitted to the cells' mean r²SCAN spectrum of independent electrons, raised by that much, where α is 30,000 to 200,000 cm⁻¹. α first reaches 10,000 cm⁻¹ at 5.20 eV and 100,000 cm⁻¹ at 6.50 eV.", "The cells' own indices are 1.792, 1.782, 1.803, and those cells' mean density is 3.186 g/cm³."]}, "run_times": ["melt and quench on the learned potential PET-MAD-S 1.6 (with VASP's single points, to correct its pressure), 6 runs (98 to 105 atoms): 6,285 to 7,640 s each on 4 vCPUs (AMD EPYC).", "r²SCAN+rVV10 relaxation in VASP, 6 runs (98 to 105 atoms): 227 to 2,276 s each on 16 vCPUs (AMD EPYC, Intel Xeon).", "r²SCAN response to a field in VASP, 3 runs (100 to 105 atoms): 607 to 955 s each on 16 vCPUs (Intel Xeon).", "r²SCAN+rVV10 force constants in VASP, 3 runs (100 to 105 atoms): 433 to 787 s each on 16 vCPUs (AMD EPYC, Intel Xeon).", "r²SCAN+rVV10 elastic constants in VASP, 5 runs (98 to 105 atoms): 565 to 1,068 s each on 16 vCPUs (AMD EPYC, Intel Xeon).", "HSE06 levels in VASP, 3 runs (100 to 105 atoms): 139 to 230 s each on 16 vCPUs (AMD EPYC, Intel Xeon).", "r²SCAN optical spectrum in VASP, 3 runs (100 to 105 atoms): 478 to 577 s each on 16 vCPUs (AMD EPYC).", "r²SCAN response to a field in VASP (again, by damped steps, as the Born charges had missed their sum rule) (105 atoms): 2,264 s on 16 vCPUs (AMD EPYC)."]}